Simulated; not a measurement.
{"formula": "Zr3O3N2", "space_group": "Cm", "property": "point defect", "of": {"defect": "N on O's site", "site": ["O", "2a", 0.5504, 0, 0.0058]}, "method": {"name": "r²SCAN supercell at one k-point, searched from several starting structures in PBEsol, relaxed in VASP, given its energies by single points in our DFT code, corrected for its size, and set against HSE06's band edges", "program": "VASP 6.6.1 for the supercells' structures, with our DFT code for their energies, our DFT code for the band edges and the permittivity, and pydefect 0.10.1 for the correction", "known_error": "This sort of defect wasn't checked systematically, but donors' levels deeper than 0.1 eV were 0.4 eV from measured ones on average, and anion vacancies' 0.6 eV, and localised holes were up to 0.8 eV too deep; formation energies were 0.5 eV off for Schottky and Frenkel pairs, nearly all in halides, and a like calculation of neutral oxygen vacancies was 0.8 eV off. All those tests but the oxygen vacancies' had VASP's energies for the supercells, and not our DFT code's. The cells weren't relaxed again in our DFT code, which would usually change the energies only slightly."}, "notes": ["The remaining notes are on the crystal's structure and ground state.", "The gap in r²SCAN is typically 20 to 30% too narrow, by our tests."], "caution": "Some of these results are doubtful; see the notes after them.", "values": {"host_band_gap_eV": 3.88, "stable_charges": [0, -1], "further_charges_may_be_stable": true, "transition_levels": [{"charges": "0/-1", "above_valence_band_eV": 0.42, "below_conduction_band_eV": 3.46}], "formation_energy_with_fermi_level_at_valence_band_top_eV": {"0": 1.98, "-1": 2.4}, "formation_energy_with_fermi_level_in_mid_gap_eV": 0.46, "growth_for_these_energies": {"favours_the_defect": "most", "chemical_potentials_from_elements_at_0_K_eV": {"N": -1.03, "O": -4.16}, "in_equilibrium_with": ["N₂ gas at 1000 K and 1 bar", "solid ZrO₂ from the Materials Project", "solid Zr₂ON₂ from the Materials Project"]}, "opposite_growth": {"chemical_potentials_from_elements_at_0_K_eV": {"N": -1.1, "O": -4.21}, "in_equilibrium_with": ["solid ZrO₂ from the Materials Project", "solid Zr₂ON₂ from the Materials Project", "solid ZrN from our own calculations"], "adds_to_formation_energy_eV": 0.02}, "unpaired_electrons": {"0": 1, "-1": 0}}, "structure": {"cell": {"a": 10.599, "b": 4.053, "c": 10.655, "beta": 90.39}, "sites": [["Zr", "2a", 0, 0, 0], ["Zr", "2a", 0.0025, 0, 0.3707], ["Zr", "2a", 0.0473, 0, 0.6823], ["Zr", "2a", 0.665, 0, 0.1903], ["Zr", "2a", 0.7147, 0, 0.4939], ["Zr", "2a", 0.7173, 0, 0.8711], ["O", "2a", 0.5504, 0, 0.0058], ["O", "2a", 0.6104, 0, 0.6866], ["O", "2a", 0.8093, 0, 0.046], ["O", "2a", 0.8124, 0, 0.3187], ["O", "2a", 0.8975, 0, 0.8155], ["O", "2a", 0.9018, 0, 0.5503], ["N", "2a", 0.0934, 0, 0.1785], ["N", "2a", 0.1531, 0, 0.8607], ["N", "2a", 0.1578, 0, 0.516], ["N", "2a", 0.5596, 0, 0.3595]], "relaxed_in": "r²SCAN", "starting_structure": "a calculated one from the Materials Project"}, "ground_state": {"method": "r²SCAN", "program": "our DFT code", "energy_above_hull_meV_per_atom": 3, "magnetic_order": "none"}, "notes_on_the_results": {"notes": ["Charges from +1 to −1 were calculated, in a supercell of 80 atoms whose images lie 10.6 Å apart. There, at one mean-value k-point, away from Γ, VASP relaxed eleven defect structures with PBEsol, and then, with r²SCAN, the best at each charge that the defect held. A relaxation stops, often at its first step in the second functional, once it is predicted to gain under 4 meV more in the first or 8 meV in the second, and that gain is counted. One that runs out of steps may have up to 50 meV left. The size correction (after Kumagai and Oba) uses a static permittivity of 13 to 25 by axis. Of three sites it is on the one that is lowest at a charge of −1, by 0.60 and 0.83 eV in PBEsol. Its other charges were started only there, and on another site its levels may differ. Of the six sites that O has, only three were calculated.", "Aligned by the mean electrostatic potential, HSE06's valence-band top lies 0.50 eV below r²SCAN's, and its conduction-band bottom 0.30 eV above r²SCAN's, whose gap is 3.08 eV with the supercell's settings. Unless it is said below, a deep level stays put while those edges move, so its depth changes by that edge's shift.", "The formation energies and levels are from single points in our DFT code with r²SCAN, at the same k-point, on the structures that VASP relaxed: the perfect cell's and the defect's at charges of +1 and −1, and also as the trapped hole distorts it. The elements' energies are our DFT code's too, as the chemical potentials are. The structures, the spins, the orbitals that decide which states count and the relaxation that follows a capture are VASP's. So are r²SCAN's own gap and band edges above.", "At the level (0/−1) the hole is localised on and around one N (one with 4 Zr neighbours), though it is at the point of spreading. Its energy is taken from the orbital that it empties, in the distorted cell with that orbital filled, since r²SCAN would spread it out, and moves with the valence-band top from r²SCAN to HSE06. In our tests holes that spread this far over their neighbours came out 0.2 to 0.3 eV too deep in a cell of the usual size. It isn't known whether the defect can turn positive, since no starting structure put a second hole into the first one's distortion.", "At a charge of −1, it has 4 Zr at 2.05 to 2.23 Å, where O had 4 Zr at 2.10 to 2.30 Å. At a charge of 0 the defect has the localised hole. 19% of its orbital is on one N, with 22% in all on two more N nearby. The first N's 4 bonds to Zr, of 2.11 to 2.17 Å, lengthen by 0.03 Å.", "These energies put the crystal 3 meV per atom above its competing phases of other formulas, which is within the functional's error, so it is taken as level with them, which narrows the chemical potentials' range or fixes them.", "The following capture's numbers are only for information, and aren't settled, since the carrier is loosely trapped, and in GaN such a one's emission came out 0.8 eV too low. At a charge of 0 the defect can capture an electron from the conduction-band bottom, which frees 3.46 eV. The atoms then move, by 1.1 amu^½ Å in mass-weighted distance, and give 0.40 eV to phonons, so the emission peaks at 3.06 eV. Of that relaxation, 0.20 eV is the correction for the cell's size, mostly for the ions' polarisation beyond it. The motion and its forces are only those within the cell. By the forces that set off that motion, the phonons' mean energy is 64 meV, and so the Huang–Rhys factor is 6.2. That makes the band 0.38 eV wide at half its height in the cold, and 0.41 eV at 300 K. The two states' parabolas cross 5.9 eV up, which is the classical barrier to capture without light. Any error in HSE06's gap passes into these energies.", "Whether the perfect crystal traps a hole as deeply isn't known.", "With the Fermi level at the valence-band top, the formation energy is 3.13 eV at a charge of +1. By these runs that charge is never stable, and in a larger cell the defect may not keep it.", "N₂ and O₂ are taken as no richer than at 1000 K and 1 bar, and all else is at 0 K. With the Fermi level less than 1.48 eV below the conduction-band bottom its energy is below zero, so it would form until it had pushed the Fermi level back.", "Only the nearest neighbours are listed, so longer bonds may be left out. HSE06 often makes so wide a gap too narrow, by a few tenths of an eV or, in the widest, by over 2 eV, so levels may lie further from one edge or both than is given, and one just inside the true gap may be missed. The edges' error also passes into the formation energies of charged states, and of those with a shallow or localised carrier."]}, "run_times": {"this_property": ["Our DFT code, r²SCAN single point (16 atoms, 48 k-points): 8 s on 4 vCPUs (AMD EPYC).", "Our DFT code, HSE06 single point with band energies (16 atoms, 24 k-points, bands at 4 k-points): 72 s on 16 vCPUs (AMD EPYC).", "Our DFT code, r²SCAN single point with band energies (16 atoms, 98 k-points, bands at 4 k-points): 15 s on 4 vCPUs (AMD EPYC).", "Our DFT code, r²SCAN DFPT Γ-point phonons, permittivity and Born charges with their ground state (16 atoms, 48 k-points, further k-points of its own for the field's response): 48 s on 16 vCPUs (AMD EPYC).", "pydefect, finite-size charge corrections, 20 runs: 2 to 3 s each on 4 vCPUs, summing to 53 s.", "Our DFT code, r²SCAN single point, 4 runs (80 atoms, 1 k-point): from 15 s to 60 s (charged cell) on 4 vCPUs (Intel Xeon), summing to 2.3 min.", "Our DFT code, r²SCAN single point with band energies (16 atoms, 98 k-points, bands at 15 k-points): 26 s on 4 vCPUs (Intel Xeon).", "Its runs, timed or not, include those on the perfect crystal, and any on an element, but not those behind its hull of competing phases."]}}